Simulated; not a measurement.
{"formula": "CuSe4S2Br2", "space_group": "P-1", "property": "magnetic ground state among collinear orders", "method": {"name": "r²SCAN+rVV10", "program": "dft", "known_error": "On insulators without a U in our tests, it told rightly whether a magnet has a net moment or is an antiferromagnet in 124 of 135, missed measured ordered moments by 0.4 μB on average, and gave an order to 9 of 22 that really have none. Its competing phases and elements may have used any of our builds. Put on one zero, their energies agreed within 0.13 meV per atom in nine of ten, but about one magnetic run in fifty ended in another state."}, "notes": ["The moments are spins alone, and a site's is that within a sphere whose radius is about 0.4 of its atom's shortest bond.", "A label such as Se2 counts that element's sites, in the structure's order.", "r²SCAN binds monovalent Cu in halides too weakly against divalent Cu and the metal, by 0.3 to 0.5 eV for each Cu atom in our tests against measurement. So it makes the real CuCl, CuBr and CuI unstable, and halides with less Cu too stable.", "Without a U, the gap in r²SCAN+rVV10 of a compound with moments on an open d shell can be several times too narrow."], "caution": "Some of these results are doubtful; see the notes after them.", "structure": {"cell": {"a": 4.105, "b": 7.665, "c": 7.909, "alpha": 65.95, "beta": 87.22, "gamma": 83.97}, "sites": [["Cu", "1a", 0, 0, 0], ["Se", "2i", 0.1537, 0.2328, 0.4775], ["Se", "2i", 0.1634, 0.7208, 0.2792], ["S", "2i", 0.069, 0.5141, 0.7557], ["Br", "2i", 0.4351, 0.8636, 0.8565]], "relaxed_in": "r²SCAN+rVV10", "starting_structure": "a calculated one, made by putting other elements into a structure from the Materials Project or the Crystallography Open Database and relaxing it with the learned potential PET-OMat"}, "values": {"magnetic_order": "antiferromagnetic", "kind_of_order_is_decided_in_this_method": true, "net_moment_μB_per_formula_unit": 0.0, "site_moments_μB": {"Cu": [0.4, -0.4], "Se2": [0.07, -0.07], "Br": [0.08, -0.08]}, "list_of_orders": [{"order": "the ground state's order (spins opposed in none of the Cu–Cu pairs at 4.11 Å, all at 7.68 Å and none at 7.91 Å)", "energy_meV_per_magnetic_atom": -6.6}, {"order": "spins opposed in all of the Cu–Cu pairs at 4.11 Å, none at 7.68 Å and all at 7.91 Å", "energy_meV_per_magnetic_atom": -4.7}, {"order": "spins opposed in none of the Cu–Cu pairs at 4.11 Å, all at 7.68 Å and all at 7.91 Å", "energy_meV_per_magnetic_atom": -3.0}, {"order": "spins opposed in all of the Cu–Cu pairs at 4.11 Å, none at 7.68 Å and none at 7.91 Å", "energy_meV_per_magnetic_atom": -2.8}, {"order": "parallel spins", "energy_meV_per_magnetic_atom": 0}]}, "ground_state": {"method": "r²SCAN+rVV10", "program": "dft", "energy_above_hull_meV_per_atom": 33}, "notes_on_the_results": {"notes": ["By their coarse meshes of k-points, the list's energies can be several meV off.", "The crystal's relaxation moved far from the starting structure.", "Spins are parallel out to 4.10 Å, and opposed in all of the Cu–Cu pairs at 7.66 Å and in none at 7.91 Å. The spins form alternating (010) layers, 7.0 Å apart.", "This is the lowest state found from 13 collinear starts. The list's distances and energies, per Cu, are from rougher runs with fewer k-points, on the structure relaxed from parallel spins. With the two compared states relaxed and with the full k-points, this state lies 6.4 meV per Cu below parallel spins. The list leaves out further states, from −2.7 up."]}}